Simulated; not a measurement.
{"formula": "K2PdBr4Cl2", "space_group": "C2/m", "property": "effective masses", "method": {"name": "r²SCAN+rVV10 without spin–orbit coupling or phonons, as the bare bands' conductivity masses, averaged over each edge's carriers at 300 K", "program": "The DFT code and BoltzTraP2 26.3.1"}, "notes": ["A carrier's mass is the harmonic mean over directions.", "The distance to the next band is the least at one k-point, among the states within 0.1 eV of the edge.", "Coordinates of k are in the reciprocal axes of the conventional cell."], "caution": "Some of these results are doubtful; see the notes after them.", "values": {"electron_mass_mₑ": 0.65, "electron_masses_by_direction_mₑ": {"along b": 0.53, "at 5° from c": 0.62, "at 5° from the normal to the bc plane": 0.88}, "electron_density_of_states_mass_mₑ": 1.1, "effective_density_of_conduction_states_at_300_K_per_cm3": 2.8e+19, "conduction_bottom_at": "zone-boundary point k = (0.5, 0.5, −0.5)", "distance_to_the_next_conduction_band_eV": 0.89, "hole_mass_mₑ": 1.2, "hole_masses_by_direction_mₑ": {"along b": 0.72, "along c": 0.88, "normal to the bc plane": 35}, "hole_density_of_states_mass_mₑ": 2.2, "effective_density_of_valence_states_at_300_K_per_cm3": 8.3e+19, "valence_top_at": "Γ", "distance_to_the_next_valence_band_eV": 0.22}, "structure": {"cell": {"a": 12.129, "b": 7.106, "c": 7.294, "beta": 127.44}, "sites": [["K", "4i", 0.2482, 0, 0.7703], ["Pd", "2a", 0, 0, 0], ["Br", "8j", 0.0253, 0.2451, 0.2654], ["Cl", "4i", 0.2395, 0, 0.1966]], "relaxed_in": "r²SCAN+rVV10", "starting_structure": "a calculated one, made by putting other elements into a structure from the Materials Project or the Crystallography Open Database and relaxing it with the learned potential PET-OMat"}, "ground_state": {"method": "r²SCAN+rVV10", "program": "dft", "energy_above_hull_meV_per_atom": 3, "magnetic_order": "none"}, "notes_on_the_results": {"notes": ["The gap of these bands, 0.72 eV, is well under HSE06's with spin–orbit coupling, 1.40, so their edges may be other states than the real ones, or have other shapes.", "The remaining notes are on the crystal's structure and ground state.", "In our tests on compounds of Rh, Ir, Pd, Pt or Au with oxygen or a halogen, so narrow a gap in r²SCAN+rVV10 was typically 45 to 65% narrower than HSE06's, which may itself be too wide."], "on_the_method": {"known_error": "These bands' gap is far from HSE06's, which our tests don't cover, and a light band's mass can then be off by a factor of two or more."}}, "run_times": {"this_property": ["r²SCAN+rVV10 single point with band energies, 5 runs (9 atoms, 105 k-points): from 6 s (bands at 57 k-points) to 19 s (bands at 259 k-points) on 16 vCPUs, summing to 67 s.", "r²SCAN+rVV10 single point with band energies (9 atoms, 105 k-points, bands at 7 k-points): 15 s on 4 vCPUs (Intel Xeon).", "BoltzTraP2, band interpolation and Boltzmann transport (9 atoms, 5 bands, 582 irreducible k-points): 14 s on 4 vCPUs (AMD EPYC).", "Together these used 20 vCPU-minutes."]}}